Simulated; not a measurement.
{"formula": "CeCo3B2", "space_group": "P6/mmm", "property": "sound speeds, the Debye temperature, and rough estimates of the thermal conductivity", "method": {"name": "Christoffel's equation for sound, starting from the crystal as relaxed in vdW-DF3-opt2", "program": "VASP 6.6.1", "run_in": "vdW-DF3-opt2", "by_quantity": ["Debye temperature, longitudinal speed of sound, transverse speed of sound: vdW-DF3-opt2, from the elastic constants"], "in_general": "The elastic constants, from strained cells in the ground state's own method, give the speeds and the Debye temperature. Cahill's model gives the conductivity of a glass, and Slack's formula a rough one for the crystal, with no scattering calculated and the anharmonicity guessed from Poisson's ratio. In our test on 51 measured crystals, with r²SCAN's elastic constants, Slack's was typically off by a factor of 2.6, either way. The ground state's own program gives the stresses. Our own scripts fit the elastic constants to them, and apply the published formulas."}, "structure": {"cell": {"a": 5.007, "c": 3}, "sites": [["Ce", "1a", 0, 0, 0], ["Co", "3g", 0.5, 0, 0.5], ["B", "2c", "1/3", "2/3", 0]], "relaxed_in": "vdW-DF3-opt2", "starting_structure": "a measured one from the Crystallography Open Database"}, "values": {"longitudinal_sound_speed_of_a_polycrystal_in_km/s": 6.7, "shear_sound_speed_of_a_polycrystal_in_km/s": 3.68, "Debye_mean_of_the_sound_speeds_in_km/s": 4.1, "highest_sound_speed_in_any_direction_in_km/s": 6.84, "lowest_sound_speed_in_any_direction_in_km/s": 3.28, "acoustic_impedance_of_a_polycrystal_in_MRayl": 57.8, "Debye_temperature_from_the_elastic_constants_in_K": 551, "least_lattice_thermal_conductivity_at_300_K_by_Cahill's_model_in_W/(m_K)": 1.29, "lattice_thermal_conductivity_at_300_K_by_Slack's_formula_in_W/(m_K)": null}, "notes_on_the_results": {"notes": ["Sound, from the elastic constants by VASP's vdW-DF3-opt2: in a polycrystal 6.70 km/s lengthwise and 3.68 in shear, from a bulk modulus of 231 GPa, a shear modulus of 117 GPa and a density of 8.63 g/cm³. Its acoustic impedance is 57.8 MRayl.", "The three waves' speeds in km/s are 6.83, 4.17 and 3.65 along a; 6.25, 3.65 and 3.65 along c. Over all directions they range from 3.28 to 6.84.", "Debye temperature: 551 K, from a mean speed of 4.10 km/s, which is over the single crystal's directions and weights the slowest waves most.", "Cahill's model gives 1.29 W/(m K) at 300 K for the conductivity that its lattice would have as a glass, which is roughly the least that it could have.", "In vdW-DF3-opt2 it is a metal, whose electrons carry and scatter heat, so Slack's estimate is left out."]}, "run_times": {"this_calculation": ["The learned potential PET-OMat, finite-difference Hessian to precondition DFT's relaxation, 4 runs (6 atoms): 1 to 10 s each on 4 vCPUs (Intel Xeon), summing to 21 s.", "VASP, vdW-DF3-opt2 relaxation in a fixed cell for the elastic constants, 4 runs (6 atoms, 4,312 k-points): from 6.8 min (1 step) to 63 min (2 steps) on 16 vCPUs (AMD EPYC), summing to 2.2 h.", "Together these used 36 vCPU-hours."]}}